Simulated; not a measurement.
{"formula": "MgMnF4", "space_group": "Cm", "property": "band gap", "method": {"name": "HSE06, without phonons or spin–orbit coupling", "program": "dft"}, "notes": ["Excitations within a partly filled d shell can absorb light far below this gap.", "Coordinates of k are in the reciprocal axes of the conventional cell.", "The remaining notes are on the crystal's structure and ground state.", "r²SCAN+U can choose the wrong magnetic order, or give one to a crystal that really has none."], "caution": "The crystal's structure or ground state is in some doubt; see the notes after the results.", "values": {"band_gap_eV": 5.85, "gap_type": "indirect", "valence_top_at": "zone-boundary point k = (0, 0, 0.5)", "conduction_bottom_at": "Γ", "least_direct_gap_eV": 5.94, "least_direct_gap_at": "Γ", "sizes_of_the_largest_moments_within_atomic_spheres_μB": {"Mn": 4.21}}, "structure": {"cell": {"a": 7.172, "b": 7.113, "c": 6.311, "beta": 121.94}, "sites": [["Mg", "2a", 0, 0, 0], ["Mg", "2a", 0.4398, 0, 0.8794], ["Mn", "4b", -0.009, 0.2564, 0.442], ["F", "2a", 0.1152, 0, 0.7762], ["F", "2a", 0.327, 0, 0.2611], ["F", "2a", 0.6716, 0, 0.7707], ["F", "2a", 0.9182, 0, 0.2637], ["F", "4b", 0.0427, 0.2806, 0.1071], ["F", "4b", 0.322, 0.2075, 0.621]], "relaxed_in": "r²SCAN+U (U = 1.7 eV on Mn)", "starting_structure": "a calculated one from the Materials Project"}, "ground_state": {"method": "r²SCAN+U", "program": "dft", "energy_above_hull_meV_per_atom": 58, "band_gap_eV": 4.72, "magnetic_order": "antiferromagnetic"}, "notes_on_the_results": {"notes": ["The remaining notes are on the crystal's structure and ground state.", "The crystal's relaxation moved far from the starting structure.", "Another structure of this formula, one from Alexandria in space group P2_1/c, lies 51 meV per atom below the crystal."], "on_the_method": {"known_error": "We have no test on such salts of divalent manganese, and in our tests on ten ionic halides without moments, to which it gave 4 to 6 eV, HSE06 was 1.1 to 2.6 eV narrower than the measured band gap."}}, "run_times": {"this_property": ["HSE06 single point with band energies (12 atoms, 36 k-points, bands at 4 k-points, spin-polarised): 36 s on 16 vCPUs (Intel Xeon)."]}}